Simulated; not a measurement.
{"formula": "K5BiCl8", "space_group": "I-4", "property": "orbital make-up of the electronic states", "method": {"name": "r²SCAN+rVV10, with Löwdin's projections of the states", "program": "our DFT code", "known_error": "In our tests on 61 crystals, our DFT code and VASP agreed within 0.05 eV on a centre and 1 point on a share nine times in ten, but another choice of orbitals often changes a share by 10 to 60% of itself, and typically moves a centre by 0.1 eV, or by 0.3 for an early metal's d and 0.7 for a metal's p."}, "notes": ["Our DFT code projects the states on free atoms' orbitals, made orthogonal by Löwdin's method, and our own script averages over energy, so counts and shares are approximate.", "A shell's centre is the mean energy of the middle 80% of its filled states, over all its element's atoms, and its marks are the means around their 10% and 90% points. Its count includes its share of the bonds, so a formally empty shell has one too.", "Energies are from the valence-band top, and states are counted down to −17 eV. A shell may have gaps between its marks, so its centre is a mean and needn't be a level. Weight in a distant band can pull a mark far out, and the centre too.", "The shares of the highest filled and the lowest empty state are means over any states that are degenerate with them. Those within 0.3 eV can differ, since a flatter band nearby can outweigh that state.", "The rest of the states lies in shells that aren't named, such as most elements' outer s, or in no orbital, as between the atoms. Most metals' empty p shells aren't projected on, so their neighbours' counts and shares take in part of that weight.", "These states are calculated without spin–orbit coupling, which would split Bi 6p.", "The remaining notes are on the crystal's structure and ground state.", "Without spin–orbit coupling, the gap in r²SCAN+rVV10 of a compound of Pb, Bi or Po can be far wider than the real one, as it is in PbTe and Bi₂Te₃.", "With spin–orbit coupling a gap in r²SCAN+rVV10 is usually too narrow, so it needn't be nearer the real one than the gap without."], "structure": {"cell": {"a": 9.043, "c": 9.141}, "sites": [["K", "2a", 0, 0, 0], ["K", "8g", 0.119, 0.2542, 0.6382], ["Bi", "2c", 0, 0.5, 0.25], ["Cl", "8g", 0.0696, 0.2038, 0.311], ["Cl", "8g", 0.0686, 0.3309, 0.9733]], "relaxed_in": "r²SCAN+rVV10", "starting_structure": "a calculated one from the Alexandria database"}, "values": {"filled_shells": {"K 3p": {"electrons_per_atom": 6.0, "centre_eV": -11.26, "lower_mark_eV": -11.4, "upper_mark_eV": -11.2}, "Bi 6s": {"electrons_per_atom": 2.0, "centre_eV": -8.96, "lower_mark_eV": -11.4, "upper_mark_eV": -3.7}, "Bi 6p": {"electrons_per_atom": 1.8, "centre_eV": null, "lower_mark_eV": null, "upper_mark_eV": -2.5}, "Cl 3p": {"electrons_per_atom": 5.7, "centre_eV": -1.09, "lower_mark_eV": -2.4, "upper_mark_eV": -0.2}}, "shares_within_0.3_eV_of_the_valence_band_top_percent": {"Cl 3p": 98, "the rest": 1}, "shares_within_0.3_eV_of_the_conduction_band_bottom_percent": {"Bi 6p": 65, "Cl 3p": 24, "the rest": 11}, "shares_of_the_highest_filled_state_percent": {"Cl 3p": 99, "the rest": 1}, "shares_of_the_lowest_empty_state_percent": {"Bi 6p": 65, "Cl 3p": 23, "the rest": 12}}, "ground_state": {"method": "r²SCAN+rVV10", "program": "our DFT code", "energy_above_hull_meV_per_atom": 30, "magnetic_order": "none"}, "notes_on_the_results": {"notes": ["Part of Bi 6p lies far down, among the s bands, which pull its lower mark down to −13.0 eV, and can pull its centre too, which comes out at −3.73 eV, so neither is given as a value.", "The highest energy at which K 3p holds most of the states is −11.09 eV, and the next band begins 1.85 eV above that."]}, "run_times": {"this_property": ["Our DFT code, r²SCAN+rVV10 single point with density of states (14 atoms, 4×4×4 k-mesh, 9×9×9 k-mesh for the density of states): 53 s on 16 vCPUs (Intel Xeon)."]}}